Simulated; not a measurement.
{"formula": "C24H26Co", "space_group": "P-1", "property": "magnetic ground state among collinear orders", "method": {"name": "r²SCAN+rVV10", "program": "dft", "known_error": "On insulators without a U in our tests, it told rightly whether a magnet has a net moment or is an antiferromagnet in 124 of 135, missed measured ordered moments by 0.4 μB on average, and gave an order to 9 of 22 that really have none. Its competing phases and elements may have used any of our builds. Put on one zero, their energies agreed within 0.13 meV per atom in nine of ten, but about one magnetic run in fifty ended in another state."}, "notes": ["The moments are spins alone, and a site's is that within a sphere whose radius is about 0.4 of its atom's shortest bond.", "Without a U, the gap in r²SCAN+rVV10 of a compound with moments on an open d shell can be several times too narrow."], "caution": "Some of these results are doubtful; see the notes after them.", "structure": {"cell": {"a": 7.341, "b": 7.69, "c": 8.722, "alpha": 82.96, "beta": 69.84, "gamma": 85.72}, "sites": [["Co", "1a", 0, 0, 0], ["C", "2i", 0.0346, 0.7436, 0.3194], ["C", "2i", 0.0426, 0.281, 0.932], ["C", "2i", 0.0431, 0.7729, 0.8941], ["C", "2i", 0.0813, 0.7746, 0.1477], ["C", "2i", 0.1345, 0.3442, 0.5939], ["C", "2i", 0.1645, 0.8038, 0.4005], ["C", "2i", 0.2176, 0.364, 0.8398], ["C", "2i", 0.2249, 0.8492, 0.865], ["C", "2i", 0.2399, 0.8647, 0.0216], ["C", "2i", 0.2577, 0.3956, 0.6719], ["C", "2i", 0.3501, 0.4134, 0.923], ["C", "2i", 0.3685, 0.9104, 0.7025], ["H", "2i", 0.0138, 0.2538, 0.1992], ["H", "2i", 0.118, 0.7561, 0.5305], ["H", "2i", 0.1658, 0.9474, 0.3895], ["H", "2i", 0.172, 0.3754, 0.462], ["H", "2i", 0.2758, 0.5001, 0.0178], ["H", "2i", 0.3152, 0.7575, 0.3443], ["H", "2i", 0.2968, 0.975, 0.619], ["H", "2i", 0.3582, 0.9231, 0.0415], ["H", "2i", 0.3882, 0.4642, 0.5986], ["H", "2i", 0.4022, 0.2975, 0.9844], ["H", "2i", 0.4649, 0.0041, 0.7161], ["H", "2i", 0.4767, 0.48, 0.8359], ["H", "2i", 0.4582, 0.8005, 0.6437]], "relaxed_in": "r²SCAN+rVV10", "starting_structure": "a measured one from the Crystallography Open Database"}, "values": {"magnetic_order": "ferromagnetic", "kind_of_order_is_decided_in_this_method": false, "net_moment_μB_per_formula_unit": 1.0, "magnetisation_T": 0.025, "site_moments_μB": {"Co": 0.8}, "list_of_orders": [{"order": "spins opposed in none of the Co–Co pairs at 7.34 Å, none at 7.69 Å and all at 8.72 Å", "energy_meV_per_magnetic_atom": -0.3}, {"order": "spins opposed in all of the Co–Co pairs at 7.34 Å, none at 7.69 Å and none at 8.72 Å", "energy_meV_per_magnetic_atom": -0.1}, {"order": "parallel spins", "energy_meV_per_magnetic_atom": 0}, {"order": "spins opposed in all of the Co–Co pairs at 7.34 Å, none at 7.69 Å and all at 8.72 Å", "energy_meV_per_magnetic_atom": 0.1}]}, "ground_state": {"method": "r²SCAN+rVV10", "program": "dft", "energy_above_hull_meV_per_atom": 123}, "notes_on_the_results": {"notes": ["By their coarse meshes of k-points, the list's energies can be several meV off.", "Its volume ends 5% smaller than in the measured structure from which it began. The calculation leaves out thermal and zero-point expansion.", "The magnetic order is undecided, since the lowest states are too close to rank with confidence. One of them has opposed spins and no net moment, and the values are for another. The spins lie 7.3 Å or more apart and hardly couple, so they would be paramagnetic at all but the lowest temperatures.", "No state is clearly lower than this one, of those found from nine collinear starts. The list's distances and energies, per Co, are from rougher runs with fewer k-points, on the structure relaxed from parallel spins. With the full k-points, and relaxed only where that promised a gain, the best other state lies 0.2 meV per Co lower. That is so slight that parallel spins are shown by convention. The gap depends on the order: in r²SCAN+rVV10 and on the same k-points, another state, with opposed spins and no net moment, has a gap that is 0.08 eV wider. The list leaves out further states, from +0.7 up.", "Other spin states of Co were relaxed from the one that is given, of a net 1 μB per Co, with any net moment held. They kept its symmetry, so another distortion could lower them. The state of 3 μB lies 828 meV per Co higher. Holding a net 5 μB per Co in place of 1 costs 4.6 eV with no atom moved, so that wasn't relaxed."]}}